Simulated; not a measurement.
{"formula": "MgAs2S4", "space_group": "C2/m", "property": "relaxed structure and formation energy", "method": {"name": "r²SCAN+rVV10", "program": "dft", "known_error": "On crystals of molecules or chains in our tests, it missed measured formation enthalpies by 0.07 eV per atom and volumes by 3% on average. Its competing phases and elements may have used any of our builds. Put on one zero, their energies agreed within 0.13 meV per atom in nine of ten, but about one magnetic run in fifty ended in another state."}, "notes": ["The hull is built from a list of measured and predicted phases of these elements, in the same method. Most of those were relaxed by a learned potential and then loosely by DFT, which in a few left the potential's cell as it was.", "A label such as S1 counts that element's sites, in the structure's order.", "The formation energy is relative to hcp Mg, grey As and orthorhombic S₈.", "Our list of phases has no other structure of this formula, so none was compared."], "caution": "Some of these results are doubtful; see the notes after them.", "structure": {"cell": {"a": 15.649, "b": 3.544, "c": 5.628, "beta": 103.86}, "sites": [["Mg", "2a", 0, 0, 0], ["As", "4i", 0.3111, 0, 0.8886], ["S", "4i", 0.1486, 0, 0.341], ["S", "4i", 0.4248, 0, 0.2056]], "relaxed_in": "r²SCAN+rVV10", "before_relaxation": {"source": "a calculated one from the Alexandria database", "space_group": "C2/m", "cell": {"a": 16.037, "b": 3.567, "c": 6.289, "beta": 102.26}, "sites": [["Mg", "2a", 0, 0, 0], ["As", "4i", 0.3155, 0, 0.9013], ["S", "4i", 0.1446, 0, 0.3082], ["S", "4i", 0.424, 0, 0.1839]]}}, "values": {"formation_energy_eV_per_atom": -0.556, "energy_above_hull_meV_per_atom": 53, "cohesive_energy_eV_per_atom": 3.45, "band_gap_eV": 0.65, "gap_is_direct": false, "least_direct_gap_eV": 0.68, "density_g_per_cm3": 3.31, "volume_Å3_per_atom": 21.64, "magnetic_order": "none", "dimensions_of_bonding": 1, "is_polar": false, "nearest_neighbours_Å": {"As–S": 2.2, "Mg–S": 2.55}, "neighbours": {"Mg": "6 S (4 at 2.55 and 2 at 2.64 Å) [MgS₆ octahedron, angles 85 to 95°]", "As": "3 S (1 at 2.20 and 2 at 2.37 Å) [AsS₃ trigonal pyramid]", "S1": "2 As at 2.37 Å (97° apart) and 1 Mg at 2.64 Å", "S2": "1 As at 2.20 Å and 2 Mg at 2.55 Å"}, "shortest_distances_of_other_pairs_Å": {"Mg–Mg": 3.54}, "lowest_mixture_of_other_formulas": [{"formula": "As2S3", "space_group": "P2_1/c", "share_of_atoms": 0.714, "formation_energy_eV_per_atom": -0.172, "structure_is_from": "the Materials Project"}, {"formula": "MgS", "space_group": "Fm-3m", "share_of_atoms": 0.286, "formation_energy_eV_per_atom": -1.699, "structure_is_from": "the Materials Project"}], "energy_above_that_mixture_meV_per_atom": 53}, "notes_on_the_results": {"notes": ["DFT reaches this structure both by itself and after a learned potential has taken the relaxation's first steps. No distortion of lower symmetry was looked for, except any that an order of spins or orbitals brings, so the crystal may be unstable against one.", "With a gap as narrow as this crystal's, r²SCAN+rVV10 can put the wrong valley lowest, as it does in Ge.", "Through its 6 S, Mg shares edges with 2 Mg and 4 As. Through its 3 S, As shares edges with 2 Mg, and corners with 2 As (As–S–As 97°).", "The strongest bonds, judged by their lengths, form chains, and the shortest contact between those is As–As at 3.09 Å.", "No moments survive from a start with parallel spins.", "The band gap is indirect, from a point near k = (0, 0.07, 0) to Γ. At their nearest, the two edges' k-points lie 0.12 Å⁻¹ apart. The least direct gap lies at Γ. Here k is in the reciprocal axes of the conventional cell.", "At its size, the gap in r²SCAN+rVV10 is typically 20 to 40% too narrow, by our tests, and can be under half the real one."]}, "run_times": {"relaxation_and_ground_state": ["The learned potential PET-MAD, first guess at the structure, which DFT may not use (7 atoms): 16 s on 4 vCPUs (AMD EPYC).", "r²SCAN+rVV10 single point, 2 runs (7 atoms, 60 k-points, spin-polarised): 7 to 8 s each on 4 vCPUs (AMD EPYC).", "r²SCAN+rVV10 relaxation, 2 runs (7 atoms): 12 s (135 k-points, 12 steps) and 17 s (288 k-points, 6 steps) on 16 vCPUs (AMD EPYC).", "r²SCAN+rVV10 relaxation, 2 runs (7 atoms): 16 s (60 k-points, 7 steps) and 23 s (64 k-points, 8 steps) on 4 vCPUs (AMD EPYC).", "r²SCAN+rVV10 single point with band energies (7 atoms, 150 k-points, bands at 241 k-points): 11 s on 16 vCPUs (AMD EPYC).", "r²SCAN+rVV10 single point with band energies, 3 runs (7 atoms, 150 k-points, bands at 15 k-points): 9 to 12 s each on 4 vCPUs (AMD EPYC), summing to 33 s.", "Together these used 18 vCPU-minutes."]}}